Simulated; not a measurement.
{"formula": "BaRh2Bi2", "space_group": "Fddd", "property": "electric field gradients and quadrupole couplings", "method": {"name": "r²SCAN+rVV10", "program": "dft", "known_error": "In our tests on 74 crystals, 83 quadrupole couplings of various elements lay typically 10% from the measured ones, and within 25% four times in five, though small ones can be far off."}, "notes": ["The gradients are for atoms at rest. Vzz is the tensor's principal value of largest size. A coupling is the size of eQVzz/h, for the isotope's tabulated quadrupole moment Q (Stone, IAEA, INDC(NDS)-0833, 2021, and for Bi arXiv:2503.19488). The gradients are calculated with harder PAW data than usual, which can change the gradients at elements other than Bi by about a tenth.", "Spin–orbit coupling is left out, which can move the gradients at and beside Bi. In our tests it moved some heavy elements' by next to nothing, and Bi's in Bi₂Se₃ by over half."], "caution": "Some of these results are doubtful; see the notes after them.", "structure": {"origin_choice": 2, "cell": {"a": 6.371, "b": 11.731, "c": 14.035}, "sites": [["Ba", "8a", 0.125, 0.125, 0.125], ["Rh", "16g", 0.125, 0.125, 0.5243], ["Bi", "16f", 0.125, 0.4333, 0.125]], "relaxed_in": "r²SCAN+rVV10", "starting_structure": "a calculated one from the Alexandria database"}, "values": {"sites": {"Ba": {"Vzz_1e21_V_per_m2": -9.51, "asymmetry": 0.09, "isotope": "137Ba", "quadrupole_coupling_size_MHz": 54.3, "highest_NQR_line_MHz": 27.2}, "Rh": {"Vzz_1e21_V_per_m2": 3.26, "asymmetry": 0.63}, "Bi": {"Vzz_1e21_V_per_m2": 51.9, "asymmetry": 0.16, "Vzz_axis": "at 85° to its shortest bond (to Rh)", "isotope": "209Bi", "quadrupole_coupling_size_MHz": 529, "highest_NQR_line_MHz": 88.0}}}, "ground_state": {"method": "r²SCAN+rVV10", "program": "dft", "energy_above_hull_meV_per_atom": 76, "magnetic_order": "none"}, "notes_on_the_results": {"notes": ["By Löwdin's projections, Bi's p orbital along the axis of Vzz holds 1.01 electrons, and the two across it 1.15 each on average. These counts move charge from anions to cations, so they compare only between sites with like neighbours, and to about 0.03 electron. In our tests an imbalance of under 0.2 electron followed the gradient poorly.", "At Ba and Rh, a coarser mesh of k-points may change the gradient by up to a quarter, or by 0.04 × 10²¹ V/m² where it is small.", "The remaining notes are on the crystal's structure and ground state.", "Another structure of this formula, one from Alexandria in space group P2_1/m, lies 59 meV per atom below the crystal."]}, "run_times": {"this_property": ["r²SCAN+rVV10 single point with electric field gradients, 2 runs (10 atoms, 800 eV cutoff): 59 s (720 k-points) and 2.1 min (1,620 k-points) on 16 vCPUs (Intel Xeon).", "r²SCAN+rVV10 single point (10 atoms, 8×8×8 k-mesh): 27 s on 16 vCPUs (Intel Xeon).", "Together these used 57 vCPU-minutes."]}}